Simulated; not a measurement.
{"formula": "MgV6O5F19", "space_group": "P1", "property": "relaxed structure and formation energy", "method": {"name": "r²SCAN+U+rVV10 (U = 1 eV on V)", "program": "dft", "known_error": "On oxides and halides with a U in our tests, it missed measured formation enthalpies by 0.03 eV per atom and volumes by 2% on average; but in 131 F-rich crystals, r²SCAN+rVV10, mostly without a U, made every volume smaller than the measured one, by 6% on average. Its competing phases and elements may have used any of our builds. Put on one zero, their energies agreed within 0.13 meV per atom in nine of ten, but about one magnetic run in fifty ended in another state."}, "notes": ["The hull is built from a list of measured and predicted phases of these elements, in the same method. Most of those were relaxed by a learned potential and then loosely by DFT, which in a few left the potential's cell as it was.", "The energies of the metals with a U, and of O₂, F₂ and Cl₂, each have a shift that is fitted to measured formation enthalpies.", "In our tests on fluorides of Cr and Co, the method favoured the metal's higher valence by about 0.2 eV per metal atom, which bears on the energy above the hull.", "A label such as V1 counts that element's sites, in the structure's order.", "The formation energy is relative to hcp Mg, V's fitted energy, O₂'s fitted energy and F₂'s fitted energy.", "Its gap is called direct or indirect in the zone of the magnetic cell, which is twice as large as the crystal's primitive cell and folds its bands.", "In our tests on five chlorides and bromides, the gap in r²SCAN with a U was up to 1.5 eV too narrow. We have tested no fluoride, whose gap may be several eV too narrow.", "r²SCAN+U+rVV10 can choose the wrong magnetic order, or give one to a crystal that really has none.", "A U can give moments to a compound with one d electron that really has none, as it does the metal SrVO₃, and VO₂, whose ions really pair."], "caution": "Some of these results are doubtful; see the notes after them.", "structure": {"cell": {"a": 5.367, "b": 5.298, "c": 13.321, "alpha": 78.28, "beta": 90.05, "gamma": 89.66}, "sites": [["Mg", "1a", 0.0123, 0.0062, -0.0171], ["V", "1a", 0.2468, 0.4666, 0.4823], ["V", "1a", 0.3241, 0.1655, 0.1629], ["V", "1a", 0.324, 0.8523, 0.802], ["V", "1a", 0.7289, 0.9395, 0.4804], ["V", "1a", 0.757, 0.6445, 0.1639], ["V", "1a", 0.7567, 0.371, 0.801], ["O", "1a", 0.5429, 0.9505, 0.158], ["O", "1a", 0.4784, 0.5762, 0.799], ["O", "1a", 0.4804, 0.4385, 0.1659], ["O", "1a", 0.5432, 0.065, 0.8044], ["O", "1a", 0.5568, 0.6986, 0.474], ["F", "1a", 0.0375, 0.7836, 0.475], ["F", "1a", -0.031, 0.3715, 0.1558], ["F", "1a", 0.0492, 0.1303, 0.8296], ["F", "1a", 0.2269, 0.0716, 0.2886], ["F", "1a", 0.2582, 0.7756, 0.942], ["F", "1a", 0.28, 0.4638, 0.6118], ["F", "1a", 0.252, 0.2416, 0.0234], ["F", "1a", 0.2197, 0.9409, 0.6769], ["F", "1a", 0.273, 0.5464, 0.3503], ["F", "1a", 0.4486, 0.1707, 0.4898], ["F", "1a", 0.7413, 0.1022, 0.3533], ["F", "1a", 0.7999, 0.3886, 0.6727], ["F", "1a", 0.7572, 0.7387, 0.0214], ["F", "1a", 0.7524, 0.2704, 0.9436], ["F", "1a", 0.7996, 0.6324, 0.292], ["F", "1a", 0.7484, 0.9209, 0.6117], ["F", "1a", 0.9634, 0.2803, 0.4883], ["F", "1a", 0.966, 0.6403, 0.8121], ["F", "1a", 1.0485, 0.883, 0.1358]], "relaxed_in": "r²SCAN+U+rVV10 (U = 1 eV on V)", "before_relaxation": {"source": "a calculated one from the Materials Project", "space_group": "P1", "cell": {"a": 5.343, "b": 5.396, "c": 15.57, "alpha": 80.32, "beta": 89.4, "gamma": 89.24}, "sites": [["Mg", "1a", 0, 0, 0], ["V", "1a", 0.2473, 0.4868, 0.482], ["V", "1a", 0.3127, 0.1486, 0.1631], ["V", "1a", 0.3193, 0.8348, 0.8111], ["V", "1a", 0.7294, 0.9566, 0.4861], ["V", "1a", 0.7559, 0.6443, 0.1617], ["V", "1a", 0.7582, 0.3453, 0.8046], ["O", "1a", 0.4761, 0.8732, 0.1758], ["O", "1a", 0.4813, 0.5562, 0.8299], ["O", "1a", 0.5385, 0.3704, 0.1651], ["O", "1a", 0.5394, 0.0469, 0.8244], ["O", "1a", 0.5533, 0.7055, 0.5039], ["F", "1a", 0.0371, 0.7985, 0.4578], ["F", "1a", 0.0382, 0.4475, 0.133], ["F", "1a", 0.0426, 0.1287, 0.7951], ["F", "1a", 0.177, 0.1262, 0.2676], ["F", "1a", 0.1842, 0.8046, 0.9286], ["F", "1a", 0.1868, 0.4736, 0.5941], ["F", "1a", 0.2901, 0.1824, 0.0395], ["F", "1a", 0.3081, 0.8801, 0.6963], ["F", "1a", 0.3526, 0.5466, 0.3723], ["F", "1a", 0.4653, 0.1881, 0.5078], ["F", "1a", 0.6833, 0.0637, 0.3732], ["F", "1a", 0.6933, 0.3895, 0.6927], ["F", "1a", 0.7271, 0.7498, 0.0392], ["F", "1a", 0.8189, 0.2638, 0.9297], ["F", "1a", 0.8449, 0.617, 0.2705], ["F", "1a", 0.8449, 0.9688, 0.5911], ["F", "1a", 0.9708, 0.3019, 0.4605], ["F", "1a", 0.9761, 0.6207, 0.8014], ["F", "1a", 0.9793, 0.9529, 0.1341]]}}, "values": {"formation_energy_eV_per_atom": -2.868, "energy_above_hull_meV_per_atom": 39, "band_gap_eV": 1.37, "gap_is_direct": false, "least_direct_gap_eV": 1.38, "density_g_per_cm3": 3.45, "volume_Å3_per_atom": 11.96, "magnetic_order": "antiferromagnetic", "kind_of_order_is_decided_in_this_method": true, "net_moment_μB_per_formula_unit": 0.0, "dimensions_of_bonding": 2, "is_polar": true, "nearest_neighbours_Å": {"V–O": 1.6, "V–F": 1.71, "Mg–F": 1.94}, "neighbours": {"Mg": "6 F at 1.94 to 2.02 Å", "V1": "5 F at 1.73 to 2.00 Å and 1 O at 2.06 Å [VF₅O octahedron, uneven bonds, angles 82 to 98°]", "V2 and V3": "2 O at 1.64 to 1.68 Å and 4 F (2 at 1.73 to 1.86 and 2 at 2.16 to 2.22 Å) [VO₂F₄ octahedron, uneven bonds, angles 73 to 105°]", "V4": "1 O at 1.60 Å and 5 F (4 at 1.74 to 1.95 and 1 at 2.23 Å) [VOF₅ octahedron, uneven bonds, angles 77 to 103°]", "V5 and V6": "4 F at 1.71 to 2.00 Å and 2 O at 1.84 to 1.98 Å [VF₄O₂ octahedron, uneven bonds, angles 77 to 101°]", "O1, O4 and O5": "2 V (1 at 1.60 to 1.64 and 1 at 1.97 to 2.06 Å) (161 to 169° apart)", "O2 and O3": "2 V at 1.68 to 1.84 Å (155 to 156° apart)", "F1 and F10": "2 V at 1.85 to 2.00 Å (150 to 163° apart)", "F2, F17 and F18": "2 V (1 at 1.81 to 1.86 and 1 at 2.18 to 2.23 Å) (156 to 157° apart)", "F3 and F19": "2 V at 2.00 to 2.19 Å and 1 Mg at 2.02 Å", "F4, F6, F8, F9, F11, F12, F15 and F16": "1 V at 1.71 to 1.74 Å", "F5, F7, F13 and F14": "1 V at 1.86 to 1.87 Å and 1 Mg at 1.94 to 1.97 Å"}, "shortest_distances_of_other_pairs_Å": {"Mg–V": 3.09, "V–V": 3.44}, "lowest_mixture_of_other_formulas": [{"formula": "MgV2O2F8", "space_group": "C2/m", "share_of_atoms": 0.419, "formation_energy_eV_per_atom": -2.987, "structure_is_by_analogy": true}, {"formula": "VOF2", "space_group": "Cc", "share_of_atoms": 0.258, "formation_energy_eV_per_atom": -2.871, "structure_is_from": "our own calculations"}, {"formula": "VF4", "space_group": "P2_1/c", "share_of_atoms": 0.161, "formation_energy_eV_per_atom": -2.982}, {"formula": "VOF3", "space_group": "P2_1/c", "share_of_atoms": 0.161, "formation_energy_eV_per_atom": -2.685, "structure_is_from": "the Materials Project"}], "energy_above_that_mixture_meV_per_atom": 39}, "notes_on_the_results": {"notes": ["DFT reaches this structure both by itself and after a learned potential has taken the relaxation's first steps. No distortion of lower symmetry was looked for, except any that an order of spins or orbitals brings, so the crystal may be unstable against one.", "The crystal's relaxation moved far from the starting structure.", "Through its 6 F, Mg shares edges with 4 V. Through their 1 O and 5 F, V1 and V4 each share corners with 4 V (V–O/F–V 150 to 163°). Through their 2 O and 4 F, V2, V3, V5 and V6 each share an edge with 1 Mg, and corners with 4 V (V–O/F–V 155 to 169°).", "The strongest bonds, judged by their lengths, form layers, and the shortest contact between those is F–F at 2.67 Å.", "Occupations of the d shells' natural orbitals, out of 1 for each spin, with U = 1 eV on V: V1, majority 0.96, 0.32, 0.24, 0.22 × 2 and minority 0.29, 0.22, 0.20, 0.18, 0.10; V2, majority 0.37, 0.32, 0.30, 0.29, 0.26 and minority 0.35, 0.34, 0.30, 0.29, 0.26; V3, majority 0.37, 0.32, 0.30, 0.29, 0.26 and minority 0.35, 0.34, 0.30, 0.29, 0.26; V4, majority 0.37, 0.34, 0.33, 0.29, 0.22 and minority 0.36, 0.33, 0.29, 0.28, 0.22. Other sites are left out.", "The electrons with a U may settle in several states, and this is the lowest that a search found in this cell."]}, "run_times": {"relaxation_and_ground_state": ["The learned potential PET-OMat, first guess at the structure, which DFT may not use (31 atoms): 19 s on 4 vCPUs (AMD EPYC).", "r²SCAN+U+rVV10 single point, 51 runs: from 11 s (31 atoms, 30 k-points, light settings) to 90 s (62 atoms, 36 k-points, spin-polarised, light settings) on 16 vCPUs (AMD EPYC), summing to 34 min.", "r²SCAN+U+rVV10 search for the lowest filling of the orbitals, 3 runs (spin-polarised, light settings): from 69 s (62 atoms, 4 k-points) to 91 s (31 atoms, 9 k-points) on 16 vCPUs (AMD EPYC), summing to 3.9 min.", "r²SCAN+U+rVV10 relaxation, 12 runs: from 34 s (31 atoms, 30 k-points, spin-polarised, 2 steps) to 7.9 min (62 atoms, 24 k-points, spin-polarised, 21 steps) on 16 vCPUs (AMD EPYC), summing to 32 min.", "r²SCAN+U+rVV10 single point with band energies, 3 runs (62 atoms, 64 k-points, spin-polarised): from 3.6 min (bands at 15 k-points) to 4.9 min (bands at 94 k-points) on 16 vCPUs (AMD EPYC), summing to 13 min.", "Together these used 22 vCPU-hours."]}}